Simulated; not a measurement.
{"formula": "SiS2", "space_group": "C2", "property": "Bader charges", "method": {"name": "r²SCAN+rVV10, with Bader's analysis of the density", "program": "our DFT code", "known_error": "In our tests on over 100 crystals, our DFT code's and VASP's mean charges of an element differed by 0.01 e in the median, and by about 0.3 e at most, in perchlorates, where our DFT code's match a calculation with all the electrons."}, "notes": ["A Bader charge is not an oxidation state: in a salt it's usually smaller, and in an alloy it also counts how the atoms share the space.", "Our own script averages the atoms' charges, and gives any maximum of the density on a bond between two like atoms of a non-metal or metalloid to those atoms.", "The remaining notes are on the crystal's structure and ground state.", "The crystal lies 75 meV per atom above another structure of this formula, one from the Materials Project in space group P2_1/c, whose strongest bonds, judged by their lengths, form layers.", "The gap in r²SCAN+rVV10 is typically 20 to 30% too narrow, by our tests."], "caution": "The crystal's structure or ground state is in some doubt; see the notes after the results.", "values": {"mean_charges_e": {"Si": 2.67, "S": -1.33}, "mean_basin_volumes_Å3": {"Si": 5.9, "S": 32.4}}, "structure": {"cell": {"a": 10.353, "b": 7.689, "c": 8.401, "beta": 114.53}, "sites": [["Si", "4c", 0.071, 0, 0.2212], ["Si", "4c", 0.1661, 0.1691, 0.6226], ["S", "2a", 0, 0.1732, 0], ["S", "2b", 0, 0.3509, 0.5], ["S", "4c", 0.1559, 0.7672, 0.1556], ["S", "4c", 0.109, 0.9381, 0.7242], ["S", "4c", 0.2534, 0.6101, 0.5662]], "relaxed_in": "r²SCAN+rVV10", "starting_structure": "a calculated one from the Open Quantum Materials Database"}, "ground_state": {"method": "r²SCAN+rVV10", "program": "our DFT code", "energy_above_hull_meV_per_atom": 75, "magnetic_order": "none"}, "notes_on_the_results": {"notes": ["The basins leave out 7% of the cell, where the density is under 0.001 electrons per bohr³.", "The remaining notes are on the crystal's structure and ground state.", "The crystal's relaxation moved far from the starting structure.", "Another structure of this formula, a measured one (COD 1010272) in space group Ibam, whose strongest bonds, judged by their lengths, form chains, lies 69 meV per atom below the crystal."]}, "run_times": {"this_property": ["Our DFT code, r²SCAN+rVV10 single point with Bader charges (12 atoms, 144 k-points): 18 s on 16 vCPUs (AMD EPYC)."]}}